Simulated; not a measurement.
{"formula": "MnScAlS4", "space_group": "Imma", "property": "magnetocrystalline anisotropy and orbital moments", "method": {"name": "r²SCAN with spin–orbit coupling, in the projected form, by second variation, without the spins' canting", "program": "dft", "known_error": "On insulators with first-row d³ or high-spin d⁵ ions in our tests, it missed the measured anisotropy by up to 0.35 meV per magnetic atom. On eight of those in the DFT code, second variation missed by up to 0.13 meV, which was half of that crystal's measured value, and gave the wrong sign for one with a tiny anisotropy. r²SCAN has no unique form for spins that can tilt. On 60 random magnets with small cells, in the DFT code but with older PAW data and coarser k-meshes, the spin–orbit part in its multicollinear form, which we trust less, differed from the projected form's by a median of 21%, and had the other sign for 6."}, "notes": ["These values belong to the calculated collinear order, which may well not be the real one, and another order would have others.", "The anisotropy is for 0 K, and includes the dipolar energy. We haven't tested the orbital moments against measurements.", "The remaining notes are on the crystal's structure and ground state.", "r²SCAN can choose the wrong magnetic order, or give one to a crystal that really has none."], "caution": "Some of these results are doubtful; see the notes after them.", "structure": {"cell": {"a": 7.296, "b": 7.363, "c": 10.388}, "sites": [["Mn", "4c", 0.25, 0.25, 0.25], ["Sc", "4a", 0, 0, 0], ["Al", "4e", 0, 0.25, 0.6325], ["S", "8h", 0, 0.0068, 0.2471], ["S", "8i", 0.2477, 0.25, 0.0001]], "relaxed_in": "r²SCAN", "starting_structure": "a calculated one from the Alexandria database"}, "values": {"anisotropy_constant_MJ_per_m3": 0.014, "anisotropy_energy_meV_per_magnetic_atom": 0.012, "easy_axis": "b", "hard_axis": "a", "direction_is_clear_of_the_known_error": false, "orbital_moments_μB": {"spins along b": {"Mn": 0.005}, "spins along c": {"Mn": 0.005}}}, "ground_state": {"method": "r²SCAN", "program": "dft", "energy_above_hull_meV_per_atom": 42, "magnetic_order": "antiferromagnetic"}, "notes_on_the_results": {"notes": ["In the calculated order, spins are opposed in all of the Mn–Mn pairs at 3.65 Å. The real crystal's pattern can be another.", "Spin–orbit coupling is added to the collinear state by second variation. In r²SCAN the spin moments within atomic spheres are Mn ±4.32 μB. Without spin–orbit coupling, and on a rough k-mesh, the gap is about 0.4 eV.", "The easiest direction comes out as b. Spins along c cost 0.0122 meV per magnetic atom more, and along a, the hardest, 0.0684. The barrier between the first two is K = 0.0140 MJ/m³, to within about 0.0001 from the k-points and their smearing. K is less than semilocal functionals usually miss by in an insulator, so which direction is easier isn't settled.", "In meV per magnetic atom, the energy along c less that along b is made of +0.0159 from spin–orbit coupling in second variation and −0.0037 from the dipolar fields between the atoms (without a sample's shape). Half the change in each element's spin–orbit energy is Mn +0.0108, Sc +0.0014, Al +0.0002, S +0.0040. That splits what two elements cause together equally between them, and would add up to the first part if second order were exact.", "Orbital moments are means over a site's atoms, projected on orthogonalised (Löwdin) atomic orbitals, in second variation, and positive where parallel to the atom's spin.", "The dipolar part is summed over the spin density of the run without spin–orbit coupling. It leaves out each atom's field on itself, taking an atom to be all the points that lie nearest to it. With touching spheres as the atoms, it would be −0.0049 meV per magnetic atom, in place of −0.0037.", "In its projected form, r²SCAN sees the spin density only along the direction that is being tested, so a tilt of the spins away from that direction has no exchange field. Symmetry lets the spins cant when they lie along some of these directions. The projected form leaves out the energy of that canting, which can exceed the whole anisotropy, and reverse its sign. Second variation in the multicollinear form, which includes canting but can also give an ion a false anisotropy, above all one of spin ½, would make the whole energy along c less that along b +0.0144 meV per magnetic atom, in place of +0.0122.", "The finest k-mesh has 288 points, with a smearing of 0.05 eV. The directions are compared by their free energies at that smearing. The PAW data and the cutoff, of 528 eV, are the defaults of the DFT code.", "The remaining notes are on the crystal's structure and ground state.", "Without a U, the gap in r²SCAN of a compound with moments on an open d shell can be several times too narrow."]}, "run_times": {"this_property": ["r²SCAN single point (28 atoms, 36 k-points, spin-polarised): 28 s on 8 vCPUs (Intel Xeon).", "NumPy and SciPy, dipolar sum over the spin density: 22 s on 8 vCPUs (Intel Xeon).", "r²SCAN single point with force-theorem magnetic anisotropy, continued from the converged state, 2 runs (28 atoms, 36 k-points, 288-point k-mesh for the non-self-consistent bands, spin-polarised): 2.9 to 3.7 min each on 8 vCPUs (Intel Xeon).", "Together these used 60 vCPU-minutes."]}}